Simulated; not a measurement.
{"formula": "SbSeS5", "space_group": "P1", "property": "piezoelectric response", "method": {"name": "r²SCAN+rVV10, from the Berry phases and stresses of strained cells, the Born charges and the vibrations at Γ, at 0 K, with the response to a field in r²SCAN", "program": "dft", "known_error": "In our tests of r²SCAN on three crystals like wurtzite, d₃₃ was 2 to 20% from the measured one, and a soft crystal's coefficients, or those whose electrons' and atoms' parts largely cancel, can be much further off."}, "notes": ["The coefficients are the independent ones of one domain, in Voigt's notation, with x along a and y in the plane of a and b. e is for a held strain, and d for a free crystal. Both change sign in the inverted crystal.", "The values leave out spin–orbit coupling.", "The remaining notes are on the crystal's structure and ground state.", "The gap in r²SCAN+rVV10 is typically 20 to 30% too narrow, by our tests."], "caution": "Some of these results are doubtful; see the notes after them.", "structure": {"cell": {"a": 6.346, "b": 7.174, "c": 9.685, "alpha": 68.86, "beta": 75.93, "gamma": 78.93}, "sites": [["Sb", "1a", 0, 0, 0], ["Sb", "1a", 0.3281, 1.0603, 0.282], ["Se", "1a", 0.1411, 0.1868, 0.5939], ["Se", "1a", 0.8353, 0.6874, 0.5492], ["S", "1a", -0.0565, -0.0406, 0.7675], ["S", "1a", 0.3806, 0.0939, -0.1107], ["S", "1a", 0.5125, 0.9137, 0.0753], ["S", "1a", 0.3535, 0.7039, 0.4556], ["S", "1a", 0.5756, 0.4494, 0.2105], ["S", "1a", 0.4749, 0.6906, 0.6359], ["S", "1a", 0.5967, 0.447, -0.0062], ["S", "1a", 0.6552, 1.1477, 0.3288], ["S", "1a", 0.9225, 0.3727, -0.0781], ["S", "1a", 0.9187, 0.4301, 0.4647]], "relaxed_in": "r²SCAN+rVV10", "starting_structure": "a calculated one from the Alexandria database"}, "values": {"largest_longitudinal_e_C_per_m2": 0.38, "largest_longitudinal_d_pC_per_N": null, "largest_shear_d_pC_per_N": null, "size_of_hydrostatic_d_pC_per_N": 29.1, "largest_longitudinal_g_mV_m_per_N": null, "largest_thickness_coupling_k2_percent": 7.7, "largest_shear_thickness_coupling_k2_percent": 6.2, "largest_clamped_film_e31f_C_per_m2": 0.18, "largest_harvesting_figure_GPa": 0.46, "e_C_per_m2": {"e11": 0.29, "e12": 0.11, "e13": 0.06, "e14": -0.04, "e15": -0.05, "e16": 0.0, "e21": -0.08, "e22": -0.13, "e23": -0.14, "e24": -0.09, "e25": 0.05, "e26": 0.03, "e31": -0.13, "e32": -0.13, "e33": -0.17, "e34": -0.07, "e35": 0.08, "e36": 0.02}, "d_pC_per_N": null}, "ground_state": {"method": "r²SCAN+rVV10", "program": "dft", "energy_above_hull_meV_per_atom": 106, "magnetic_order": "none"}, "notes_on_the_results": {"notes": ["Elastic constants, with the atoms free and no field: C₁₁ = 16.8, C₁₂ = 4.5, C₁₃ = 5.4, C₂₂ = 18.9, C₂₃ = 6.0, C₃₃ = 19.1, C₄₄ = 7.6, C₅₅ = 5.3 and C₆₆ = 3.8 GPa, among others.", "The longitudinal e is largest in size along (x, y, z) = (−0.56, 0.51, 0.65), at −0.38 C/m². Of that, +0.02 comes from the electrons with the atoms held, and −0.40 from the atoms' shifts.", "A plate's most nearly longitudinal thickness vibration has a coupling k² of up to 7.7%, with the plate's normal along (x, y, z) = (−0.94, 0.00, 0.34). Along it, the static permittivity with the cell held is 8.4, and the stiffness against stretching is 17 GPa. A shear thickness vibration's k² is up to 6.2%, with the normal along (x, y, z) = (0.70, 0.41, 0.59). Its motion is along (x, y, z) = (0.75, −0.37, −0.55), with an e of 0.15 C/m² in size and a stiffness at zero field of 5.0 GPa. The static permittivity along that normal is 7.3.", "In a film that its substrate holds in the plane, the transverse coefficient e₃₁,f, which is the charge on its faces for a stretch in the plane, is up to 0.18 C/m² in size, with the film's normal along (x, y, z) = (0.89, 0.44, −0.08). With that normal, e₃₁,f is −0.18 C/m² for a stretch along (x, y, z) = (−0.26, 0.65, 0.72), against +0.02 for one across that. Of the −0.18, +0.14 comes from the electrons with the atoms held, and −0.32 from the atoms' shifts. The harvesting figure e₃₁,f²/ε is up to 0.46 GPa, with the normal along (x, y, z) = (0.86, 0.50, −0.09), where the film's relative permittivity is 7.6.", "The strain coefficients d are too unsure to count one by one, since together they would change by more than a quarter with C₁₁, C₂₂, … C₆₆ each 1 GPa stiffer and the vibrations stiffer by their likely error. Most of that change comes from the elastic constants. So stiffened, the largest longitudinal d would be 20.6 pC/N, a plate's largest voltage coefficient g would be 286 mV m/N and the largest shear coefficient would be 23.6 pC/N. The hydrostatic coefficient, which is the polarisation that an equal pressure on all sides gives, is less sensitive, and is 29.1 pC/N in size.", "Those oversensitive figures came out as follows: the largest longitudinal d 33.3 pC/N, a plate's largest g 455.9 mV m/N and the largest shear coefficient 37.0 pC/N.", "The remaining notes are on the crystal's structure and ground state.", "The crystal's relaxation moved far from the starting structure."]}, "run_times": {"this_property": ["r²SCAN+rVV10 finite-difference Γ-point phonons with their ground state (14 atoms, 48 k-points): 7.6 min on 16 vCPUs (AMD EPYC).", "r²SCAN DFPT permittivity and Born charges with their ground state (14 atoms, 48 k-points, further k-points of its own for the field's response): 5 s on one H100 GPU.", "r²SCAN+rVV10 single point with Berry-phase polarisation, 13 runs (14 atoms, 120 k-points): 53 to 99 s each on 16 vCPUs (AMD EPYC), summing to 18 min.", "Together these used 6.7 vCPU-hours and 5 s of an H100."]}}